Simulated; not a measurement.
{"fragment": "SiHCl2", "formula": "SiHCl2", "covered_by": "CO*, 4 in the cell, or 3.4 a nm²", "face": "CoSi(100)", "about": "Part of a network of reactions for the thermal atomic layer deposition of CoSi on itself. The slab was cut from the crystal at rev-vdW-DF2's lattice (a = 4.419 Å), and is 7.5 Å thick, with its lowest 50% of atoms held and Co and Si outermost. In rev-vdW-DF2 it had the lowest surface energy, by only 1 to 3%, of 29 endings of 6 low-index faces that aren't polar, each in its smallest cell, at chemical potentials midway between those of the film's equilibria with its two neighbouring solids. In rev-vdW-DF2's tests of this slab with Cl, CO and an adatom, a finer k-mesh than the energies' moved an energy of adsorption by up to 0.008 eV (0.5%), a wider cell (where the site was the same) by 0.005 eV (0.3%), and more held layers by 0.01 eV (0.7%), where the percentages are of those energies' mean size. The clean slab has no moment in rev-vdW-DF2, but r²SCAN+rVV10 has a magnetic state that is 20 meV an atom lower, which isn't used.", "method": "Plane-wave PAW DFT in our DFT code. rev-vdW-DF2 made the structures and vibrations, from starts that learned potentials proposed, and r²SCAN+rVV10, optB88-vdW and RPBE are single points on those structures. optB88-vdW is close kin to rev-vdW-DF2, so their agreement shows little. RPBE has no dispersion, so it binds large fragments too weakly, to the slab and to each other. A star marks what is adsorbed. Energies are electronic, with no zero-point energy unless they say so. PET-MAD ran with D3 dispersion. The slab is Co48Si48, with its lowest 48 atoms held, in a cell of 1.17 nm² by 25 Å, with a dipole correction. Its k-mesh is 2×2 shifted for structures and 3×3 for energies, which are extrapolated from a Gaussian smearing of 0.2 eV. Each energy had a search for lower electronic states. rev-vdW-DF2's also tested for a magnet, and the other methods have spin only where it found one. In a bond or a structure the slab's atoms are marked (s) and the layer's (l), and z is from the slab's highest atom under the layer alone. Atoms count as bonded within 1.22 times the sum of their covalent radii plus 0.1 Å, and hollows of different stacking aren't told apart. Wavenumbers are with the slab held still, so by the reduced mass the stretch of a bond to one of its atoms is too low, by up to about half where that atom is much the lighter. The layer is held still too, so the stretch of a heavy atom's bond to one of its light atoms can be several times too low. The layer's copies are spectators, and whatever the equation names is added to them. Every structure has that same count, which stay whole on the slab but are arranged anew, and its energy is taken against the layer alone, as its own search arranged it, which needn't be the lowest way. What is added can squeeze the spectators into the rest of a small cell, which can cost more than on a wide face at this coverage. Only a metal atom that is added, bare or in a complex, may bond to spectators, and not if one of its ligands is their like. Any other bond to one counts as another species, and so as another step. Whether such a layer would form, or last at a process's temperature, isn't tested here.", "the_layer_alone_in_rev-vdW-DF2": {"copies_by_their_bonds": {"C to 1 Co": 4}}, "known_errors": ["Against 9 binding energies of H, O and small molecules on Ru, Rh and Ir, derived from measurements, the mean absolute error was 0.33 eV (29% of the mean size) in rev-vdW-DF2, 0.49 (43%) in r²SCAN+rVV10, 0.33 (29%) in optB88-vdW and 0.29 (25%) in RPBE. In rev-vdW-DF2, all of them were too strong. RPBE's error is mostly that of NH₃ and two alkanes, which it binds too weakly or not at all. In rev-vdW-DF2, 7 differences between them of over 0.2 eV (0.61 on average) were 25% off, and 100% had the right sign. So rev-vdW-DF2 missed our pass mark (0.2 eV and 25%, with differences under 50% off and 85% right in sign). Trends between faces are barely tested. No measured case had a halogen, a precursor or a large ligand, or was on Mo or a compound.", "That check is of clean faces. Among spectators only two values were checked, water's binding among O on Ru and CO's barrier to burning among O on Rh (with 0.44 of a layer, against the measured 0.5), and the mean absolute error was 0.18 eV (20% of the mean size) in rev-vdW-DF2, 0.33 (37%) in r²SCAN+rVV10, 0.18 (21%) in optB88-vdW and 0.27 (30%) in RPBE. These are too few for a pass.", "A lower arrangement may exist. A fragment that is no step's reactant has seldom had such a start.", "Of 161 random states and tops on covered faces, a search twice as long from another seed found one lower by over 0.1 eV for 29 (18%), by 1.12 eV at most, and only a higher one for 25. It found one for 1 of the 2 that had none.", "In 14 random cases with no spin in the narrower cells, VASP's r²SCAN+rVV10 gave the saddles' heights over their two ends within 0.008 eV of this program's on average (1.0% of their mean size), and 0.04 eV at worst."], "search": "The learned potential PET-MAD relaxed 68 starts, and then 32 changes to the lowest. Some were set aside, as it bonded to a spectator (1 start). Another learned potential relaxed the lowest again. DFT relaxed 5 of the proposed structures.", "reaction": "2 HCl(g) + SiH4(g) → SiHCl2* + 2.5 H2(g)", "its_energy_eV": {"covered": {"rev-vdW-DF2": -3.06, "r²SCAN+rVV10": -3.4, "optB88-vdW": -2.96, "RPBE": -1.83, "range": "1.57 eV, 56% of their mean size (0.44 eV without RPBE)", "signs": "agree"}, "clean": {"rev-vdW-DF2": -3.11, "r²SCAN+rVV10": -3.41, "optB88-vdW": -2.99, "RPBE": -2.01}}, "rise_from_the_clean_face_eV": {"rev-vdW-DF2": 0.05, "r²SCAN+rVV10": 0.01, "optB88-vdW": 0.03, "RPBE": 0.18, "range": "0.17 eV, of values near zero (0.04 eV without RPBE)", "signs": "too near zero to tell"}, "in_rev-vdW-DF2": {"bonded": "Si to 2 Co and 1 Si; H to 1 Co; Cl to 1 Co", "bonded_on_the_clean_face": "Si to 2 Co and 3 Si; H to 1 Co; Cl to 1 Co", "bonds_to_the_slab_Å": {"Si2–Co(s)": [2.25, 2.26], "Si2–Si(s)": [2.65], "H3–Co(s)": [1.58], "Cl4–Co(s)": [2.43]}, "own_bonds_Å": {"Cl1–Si2": 2.07, "Si2–H3": 1.78, "Si2–Cl4": 2.23}, "bader_charge_e": -0.07, "bader_charges_e": {"Cl1": -0.71, "Si2": 1.63, "H3": -0.36, "Cl4": -0.64}, "work_function_eV": {"the_layer_alone": 5.53, "with_it": 5.51}, "wavenumbers_cm-1": "61 84 98 150 177 228 262 353 440 537 786 1667", "to_the_nearest_spectators_Å": ["Cl1–C(l) 3.19", "Cl1–O(l) 4.01", "H3–C(l) 4.23"], "structure_Å": "Cl1 0.00 0.00 2.96; Si2 -0.52 -1.17 1.33; H3 -2.26 -0.91 1.58; Cl4 0.21 -3.09 2.20; Co(s) 0.18 -1.30 -0.82; Si(s) -1.50 -3.04 -0.28; Co(s) -2.31 -0.85 0.00; Co(s) 0.65 -3.86 -0.05; C(l) 1.00 2.74 1.68; O(l) 3.97 -0.59 2.91; C(l) -5.36 -3.78 1.75"}, "run_times": ["a search for a fragment's layers with the learned potential PET-MAD (132 atoms): 5,881 s on 16 vCPUs (AMD EPYC).", "anneals by molecular dynamics, and relaxations with a learned potential, and not DFT (104 atoms): 109 s on one shared H100.", "relaxations with a learned potential, and not DFT, 2 runs (104 to 108 atoms): 1 s each on one shared H100.", "rev-vdW-DF2 relaxation of a slab in our DFT code, 10 runs (104 to 108 atoms): 89 to 296 s each on 16 vCPUs (AMD EPYC).", "rev-vdW-DF2 single point on a slab in our DFT code, with a search for lower electronic states, 4 runs (104 to 108 atoms): 33 to 728 s each on 16 vCPUs (AMD EPYC).", "a search for a fragment's poses with the learned potential PET-MAD (100 atoms): 663 s on 16 vCPUs (AMD EPYC).", "a search for a fragment's poses among spectators with the learned potential PET-MAD (108 atoms): 392 s on 16 vCPUs (AMD EPYC).", "r²SCAN+rVV10 single point on a slab in our DFT code, with a search for lower electronic states, 2 runs (104 to 108 atoms): 194 to 232 s each on 16 vCPUs (AMD EPYC).", "optB88-vdW single point on a slab in our DFT code, with a search for lower electronic states, 2 runs (104 to 108 atoms): 113 to 217 s each on 16 vCPUs (AMD EPYC, Intel Xeon).", "RPBE single point on a slab in our DFT code, with a search for lower electronic states, 2 runs (104 to 108 atoms): 44 to 71 s each on 16 vCPUs (AMD EPYC).", "rev-vdW-DF2 force constants of an adsorbate by finite differences in our DFT code (108 atoms): 547 s on 16 vCPUs (Intel Xeon)."]}